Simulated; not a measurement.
{"formula": "KLiPbCl4", "space_group": "P2_1/m", "property": "refractive index and optical absorption", "method": {"name": "r²SCAN+rVV10 by independent particles, moved to HSE06's gap, without excitons, local fields, phonons or spin–orbit coupling", "program": "dft", "known_error": "In our tests on 54 crystals with direct gaps over 1.2 eV, it missed the refractive index measured below the gap by 3% on average, while Abbe numbers were about a quarter too high, and absorption near the edge was often only half the measured."}, "notes": ["If p, d or f levels of Pb form a band edge, spin–orbit coupling mixes them, which can brighten a weak or forbidden transition, though not one that parity forbids, and can shrink the spread between polarisations.", "The onsets share the error of HSE06's gap. In our tests on ten halides of Tl or Pb, HSE06 without spin–orbit coupling missed the measured gap by 0.3 eV on average, either way.", "If this is a halide perovskite, its gap with the coupling is far too narrow: in our tests by 0.5 eV with germanium, and in static cubic cells by 1.1 to 2.1 with tin and 1.5 with lead.", "Coordinates of k are in the reciprocal axes of the conventional cell.", "The remaining notes are on the crystal's structure and ground state.", "Without spin–orbit coupling, the gap in r²SCAN+rVV10 of a halide of Tl or Pb is typically about 10% too narrow.", "With spin–orbit coupling a gap in r²SCAN+rVV10 is usually too narrow, so it needn't be nearer the real one than the gap without."], "caution": "Some of these results are doubtful; see the notes after them.", "values": {"refractive_index_at_long_wavelengths": 1.84, "electronic_permittivity": 3.39, "refractive_index_at_589_nm": 1.89, "refractive_index_at_589_nm_by_polarisation": {"along b": 1.85, "at 29° from a": 1.89, "at 11° from c": 1.92}, "birefringence_at_long_wavelengths": 0.068, "birefringence_at_589_nm": 0.072, "abbe_number": 27, "onset_of_direct_absorption_at_1_per_μm_eV": 5.02, "onset_above_band_gap_eV": 0.12, "onset_of_direct_absorption_at_10_per_μm_eV": 5.15, "direct_absorption_at_589_nm_per_μm": 0, "efficiency_of_an_ideal_solar_cell_0.5_μm_thick_by_direct_absorption_percent": 0.0}, "structure": {"cell": {"a": 6.677, "b": 6.757, "c": 8.473, "beta": 108.54}, "sites": [["K", "2e", 0.2399, 0.25, 0.435], ["Li", "2e", 0.7253, 0.25, 0.807], ["Pb", "2e", 0.272, 0.25, 0.9415], ["Cl", "2e", 0.93, 0.25, 0.6377], ["Cl", "2e", 0.9281, 0.25, 0.0822], ["Cl", "4f", 0.5139, 0.4957, 0.2368]], "relaxed_in": "r²SCAN+rVV10", "starting_structure": "a calculated one from the Alexandria database"}, "ground_state": {"method": "r²SCAN+rVV10", "program": "dft", "energy_above_hull_meV_per_atom": 44, "magnetic_order": "none"}, "notes_on_the_results": {"notes": ["Every transition is moved up by 0.61 eV, which makes the least direct gap 5.01 eV, as in HSE06. The band gap in HSE06 is 4.90 eV, and without phonons nothing is absorbed between the two.", "The transition across r²SCAN+rVV10's least direct gap, at a point near k = (0.5, 0.32, 0), is weak: its Kane energy 2|p|²/m is 0.20 eV, as a mean over polarisations. The first transition at that point whose mean Kane energy is 1 eV or more lies 0.75 eV higher.", "Some polarisation reaches 1 per μm at 5.01 eV, and at 5.42 eV all of them do, a spread of 0.41 eV. The first polarisation lies along b and the last at 42° from c, 90° apart.", "Up to 12 eV, the mean ε₂, smoothed by 0.1 eV, has peaks of 7.1 at 6.2 eV and 5.6 at 7.0 eV.", "Spin–orbit coupling, which is left out, narrows the least direct gap by 0.62 eV, and may move the onsets by as much."]}, "run_times": {"this_property": ["HSE06 single point with band energies (14 atoms, 20 k-points, bands at 11 k-points): 33 s on 16 vCPUs (Intel Xeon).", "r²SCAN+rVV10 single point with independent-particle optics (14 atoms, 48 k-points, 24-point k-mesh for the optics, 120 bands, k·p interpolation between the k-points): 91 s on 4 vCPUs (Intel Xeon).", "r²SCAN+rVV10 single point with independent-particle optics (14 atoms, 48 k-points, 1 k-point for the optics, 33 empty bands): 46 s on 4 vCPUs (Intel Xeon).", "Together these used 18 vCPU-minutes."]}}